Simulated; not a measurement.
{"formula": "GaAlN2", "space_group": "P3m1", "property": "point defect", "of": {"defect": "Si on Ga's site"}, "method": {"name": "HSE06 supercell at one k-point, with the atoms held where r²SCAN left them after a search in PBEsol, and corrected for its size", "program": "VASP 6.6.1, with our DFT code for the band gap and the permittivities, and pydefect 0.10.1 for the correction", "known_error": "Twenty donors' levels were 0.13 eV from measured ones on average, but the eight deeper than 0.1 eV were 0.3 off and the worst 1.2."}, "notes": ["Charges from +1 to −1 were calculated, in a supercell of 64 atoms whose images lie 9.8 Å apart. There, at one mean-value k-point, away from Γ, VASP relaxed nine defect structures with PBEsol, and then, with r²SCAN, the best at each charge that the defect held. A relaxation stops, often at its first step in the second functional, once it is predicted to gain under 4 meV more in the first or 8 meV in the second, and that gain is counted. One that runs out of steps may have up to 50 meV left. The size correction (after Kumagai and Oba) uses a static permittivity of 8.6 to 9.7 by axis.", "Only the nearest neighbours are listed, so longer bonds may be left out.", "The remaining notes are on the crystal's structure and ground state.", "The gap in r²SCAN is typically 20 to 30% too narrow, by our tests."], "caution": "Some of these results are doubtful; see the notes after them.", "structure": {"cell": {"a": 3.143, "c": 5.093}, "sites": [["Ga", "1a", 0, 0, 0], ["Al", "1b", "1/3", "2/3", 0.498], ["N", "1a", 0, 0, 0.3851], ["N", "1b", "1/3", "2/3", 0.8698]], "relaxed_in": "r²SCAN", "starting_structure": "a calculated one from the Materials Project"}, "values": {"host_band_gap_eV": 4.21, "stable_charges": [1, 0], "transition_levels": [{"charges": "+1/0", "above_valence_band_eV": 4.17, "below_conduction_band_eV": 0.04, "kind": "shallow donor"}]}, "ground_state": {"method": "r²SCAN", "program": "our DFT code", "energy_above_hull_meV_per_atom": 8, "magnetic_order": "none"}, "notes_on_the_results": {"notes": ["VASP then ran HSE06 on two of the defect's structures and on the perfect cell, with the atoms held. Those are the states that were stable in r²SCAN or might become so, and the hybrid hasn't tested any other charge. The valence-band top is the perfect cell's highest level, moved by r²SCAN's step from its k-point to the true top, and the gap of 4.2 eV is HSE06's by our DFT code.", "As the Fermi level rises through the gap, the defect's charge goes from +1 to 0. (+1/0) is shallow: no deeper state of its electron was found, and a hydrogen-like model with a calculated band mass of 0.25 free-electron masses binds it by roughly 0.043 eV. No negative state was found to be stable in the gap.", "Counting from the valence-band top, the study from r²SCAN's energies, in the same gap, has (+1/0) shallow, about 0.043 eV from the conduction-band bottom by a hydrogen-like model.", "At a charge of +1, it has 4 N at 1.77 Å, where Ga had 4 N at 1.93 to 1.96 Å.", "In HSE06 some of the charge is in a band at a charge of 0, so that state is left out.", "These further numbers aren't settled. A state at a charge of 0 isn't counted, since some of the charge is in a band. If it is counted, then by HSE06's own states, at +1 and 0, (+1/0) lies 0.48 eV inside the conduction band. The energy of so spread an electron depends on the cell. At its one k-point, the perfect crystal's lowest empty level lies 1.00 eV above the conduction-band bottom, and the electron gains up to 0.19 eV by exchange with itself.", "A shallow level's depth isn't the hybrid's own, since the model takes its mass and permittivity from the study in r²SCAN. HSE06 often makes so wide a gap too narrow, by a few tenths of an eV or, in the widest, by over 2 eV, so levels may lie further from one edge or both than is given, and one just inside the true gap may be missed."]}, "run_times": {"this_property": ["Our DFT code, r²SCAN single point (4 atoms, 243 k-points): 3 s on 4 vCPUs (AMD EPYC 9R45).", "Our DFT code, HSE06 single point (4 atoms, 144 k-points): 5 s on 16 vCPUs (AMD EPYC).", "Our DFT code, r²SCAN single point with band energies (4 atoms, 450 k-points, bands at 4 k-points): 4 s on 4 vCPUs (AMD EPYC).", "Our DFT code, r²SCAN DFPT Γ-point phonons, permittivity and Born charges with their ground state (4 atoms, 243 k-points, further k-points of its own for the field's response): 25 s on 4 vCPUs (Intel Xeon Platinum 8259CL).", "pydefect, finite-size charge corrections, 9 runs: 2 to 3 s each on 4 vCPUs, summing to 19 s.", "Its runs, timed or not, include those on the perfect crystal, and the semilocal search for the defect's structures."]}}